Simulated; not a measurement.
{"formula": "Ba2PdCl6", "space_group": "P2_1/c", "property": "spin–orbit splittings at the band edges", "method": {"name": "r²SCAN with spin–orbit coupling", "program": "dft", "known_error": "In our tests on 11 semiconductors with no atom heavier than tellurium, r²SCAN's split-off energies were typically 5% under the measured ones (in Carrier and Wei, arXiv:cond-mat/0403409), while its gaps are usually too narrow, and its spin splittings have had only one test against measurement (Sakano et al., arXiv:1205.3005)."}, "notes": ["The bands, and so the gap, were made self-consistent with spin–orbit coupling, with no atom moved.", "The crystal has an inversion, which with time reversal keeps every level twofold, so no band's spins are split.", "Coordinates of k are in the reciprocal axes of the conventional cell.", "The remaining notes are on the crystal's structure and ground state.", "In our tests on compounds of Rh, Ir, Pd, Pt or Au with oxygen or a halogen, the gap in r²SCAN+rVV10 was typically 30 to 50% narrower than HSE06's, which may itself be too wide."], "values": {"r²SCAN_gap_without_the_coupling_eV": 1.96, "r²SCAN_gap_with_the_coupling_eV": 1.9, "valence_top_at": "zone-boundary point k = (0.5, 0, 0)", "conduction_bottom_at": "near k = (0.04, 0.38, −0.13)", "valence_spin_splitting_meV": 0, "valence_spin_splitting_coefficient_α_eV_Å": 0, "conduction_spin_splitting_meV": 0, "conduction_spin_splitting_coefficient_α_eV_Å": 0}, "structure": {"cell": {"a": 9.343, "b": 6.056, "c": 8.857, "beta": 90.59}, "sites": [["Ba", "4e", 0.2739, 0.0699, 0.6274], ["Pd", "2a", 0, 0, 0], ["Cl", "4e", 0.0351, 0.1905, 0.3505], ["Cl", "4e", 0.2412, 0.58, 0.4799], ["Cl", "4e", 0.4197, 0.0834, 0.3238]], "relaxed_in": "r²SCAN+rVV10", "starting_structure": "a calculated one from the Open Quantum Materials Database"}, "ground_state": {"method": "r²SCAN+rVV10", "program": "dft", "energy_above_hull_meV_per_atom": 13, "magnetic_order": "none"}, "notes_on_the_results": {"notes": ["Without the coupling, neither edge is a threefold level that lies clear of the other bands, so no split-off energy is given."]}, "run_times": {"this_property": ["r²SCAN single point (18 atoms, 24 k-points): 24 s on 4 vCPUs (Intel Xeon).", "r²SCAN single point (18 atoms, 72 k-points): 14 s on 16 vCPUs (Intel Xeon).", "r²SCAN single point with band energies, 2 runs (18 atoms, 24 k-points): 16 s (bands at 56 k-points) and 23 s (bands at 73 k-points) on 16 vCPUs (Intel Xeon).", "r²SCAN single point with band energies (18 atoms, 24 k-points, bands at 9 k-points): 29 s on 4 vCPUs (Intel Xeon).", "r²SCAN+SOC single point with band energies (18 atoms, 24 k-points, with a search for the band edges over many further k-points): 26 s on 16 vCPUs (Intel Xeon).", "Together these used 25 vCPU-minutes."]}}